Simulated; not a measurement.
{"fragment": "H", "formula": "H", "covered_by": "F*, 12 in the cell, or 11.9 a nm²", "face": "RhAl(110)", "about": "Part of a network of reactions for the thermal atomic layer deposition of RhAl on itself. The slab was cut from the crystal at rev-vdW-DF2's lattice (a = 2.990 Å), and is 6.4 Å thick, with its lowest 50% of atoms held and Al and Rh outermost. In rev-vdW-DF2 it had the lowest surface energy of 8 endings of 5 low-index faces that aren't polar, each in its smallest cell, at chemical potentials midway between those of the film's equilibria with its two neighbouring solids. In rev-vdW-DF2's tests of this slab with Cl, CO and an adatom, a finer k-mesh than the energies' moved an energy of adsorption by up to 0.04 eV (2.3%), a wider cell (where the site was the same) by 0.009 eV (0.5%), and more held layers by 0.06 eV (3.7%), where the percentages are of those energies' mean size.", "method": "Plane-wave PAW DFT in our DFT code. rev-vdW-DF2 made the structures and vibrations, from starts that learned potentials proposed, and r²SCAN+rVV10, optB88-vdW and RPBE are single points on those structures. optB88-vdW is close kin to rev-vdW-DF2, so their agreement shows little. RPBE has no dispersion, so it binds large fragments too weakly, to the slab and to each other. A star marks what is adsorbed. Energies are electronic, with no zero-point energy unless they say so. PET-MAD ran with D3 dispersion. The slab is Al32Rh32, with its lowest 32 atoms held, in a cell of 1.01 nm² by 22.5 Å, with a dipole correction. Its k-mesh is 2×2 shifted for structures and 3×3 for energies, which are extrapolated from a Gaussian smearing of 0.2 eV. Each energy had a search for lower electronic states. rev-vdW-DF2's also tested for a magnet, and the other methods have spin only where it found one. In a bond or a structure the slab's atoms are marked (s) and the layer's (l), and z is from the slab's highest atom under the layer alone. Atoms count as bonded within 1.22 times the sum of their covalent radii plus 0.1 Å, and hollows of different stacking aren't told apart. Wavenumbers are with the slab held still, so by the reduced mass the stretch of a bond to one of its atoms is too low, by up to about half where that atom is much the lighter. The layer is held still too, so the stretch of a heavy atom's bond to one of its light atoms can be several times too low. The layer's copies are spectators, and whatever the equation names is added to them. Every structure has that same count, which stay whole on the slab but are arranged anew, and its energy is taken against the layer alone, as its own search arranged it, which needn't be the lowest way. What is added can squeeze the spectators into the rest of a small cell, which can cost more than on a wide face at this coverage. Only a metal atom that is added, bare or in a complex, may bond to spectators, and not if one of its ligands is their like. Any other bond to one counts as another species, and so as another step. Whether such a layer would form, or last at a process's temperature, isn't tested here.", "the_layer_alone_in_rev-vdW-DF2": {"copies_by_their_bonds": {"F to 2 Al": 6, "F to 1 Al and 1 Rh": 4, "F to 1 Al": 2}, "it_rebuilds_the_face": "It moves atoms of the slab by up to about 1.8 Å."}, "known_errors": ["Against 9 binding energies of H, O and small molecules on Ru, Rh and Ir, derived from measurements, the mean absolute error was 0.33 eV (29% of the mean size) in rev-vdW-DF2, 0.49 (43%) in r²SCAN+rVV10, 0.33 (29%) in optB88-vdW and 0.29 (25%) in RPBE. In rev-vdW-DF2, all of them were too strong. RPBE's error is mostly that of NH₃ and two alkanes, which it binds too weakly or not at all. In rev-vdW-DF2, 7 differences between them of over 0.2 eV (0.61 on average) were 25% off, and 100% had the right sign. So rev-vdW-DF2 missed our pass mark (0.2 eV and 25%, with differences under 50% off and 85% right in sign). Trends between faces are barely tested. No measured case had a halogen, a precursor or a large ligand, or was on Mo or a compound.", "That check is of clean faces. Among spectators only two values were checked, water's binding among O on Ru and CO's barrier to burning among O on Rh (with 0.44 of a layer, against the measured 0.5), and the mean absolute error was 0.18 eV (20% of the mean size) in rev-vdW-DF2, 0.33 (37%) in r²SCAN+rVV10, 0.18 (21%) in optB88-vdW and 0.27 (30%) in RPBE. These are too few for a pass.", "A lower arrangement may exist. A fragment that is no step's reactant has seldom had such a start.", "Of 161 random states and tops on covered faces, a search twice as long from another seed found one lower by over 0.1 eV for 29 (18%), by 1.12 eV at most, and only a higher one for 25. It found one for 1 of the 2 that had none.", "In 14 random cases with no spin in the narrower cells, VASP's r²SCAN+rVV10 gave the saddles' heights over their two ends within 0.008 eV of this program's on average (1.0% of their mean size), and 0.04 eV at worst."], "search": "The learned potential PET-MAD relaxed 128 starts, and then 64 changes to the lowest. Some were set aside, as one of the slab's atoms left its site (7 starts); it bonded to a spectator (2 starts); a spectator rose out of contact with the slab (2 starts). Another learned potential relaxed the lowest again. DFT relaxed 5 of the proposed structures.", "reaction": "0.5 H2(g) → H*", "its_energy_eV": {"covered": {"rev-vdW-DF2": -0.29, "r²SCAN+rVV10": -0.46, "optB88-vdW": -0.2, "RPBE": -0.08, "range": "0.38 eV, 148% of their mean size (0.26 eV without RPBE)", "signs": "agree"}, "clean": {"rev-vdW-DF2": -0.49, "r²SCAN+rVV10": -0.6, "optB88-vdW": -0.43, "RPBE": -0.37}}, "rise_from_the_clean_face_eV": {"rev-vdW-DF2": 0.2, "r²SCAN+rVV10": 0.14, "optB88-vdW": 0.24, "RPBE": 0.29, "range": "0.15 eV, 69% of their mean size (0.10 eV without RPBE)", "signs": "agree"}, "in_rev-vdW-DF2": {"bonded": "H to 2 Rh", "bonded_on_the_clean_face": "H to 1 Al and 2 Rh", "bonds_to_the_slab_Å": {"H1–Rh(s)": [1.81, 1.81]}, "bader_charge_e": -0.24, "work_function_eV": {"the_layer_alone": 6.58, "with_it": 6.71}, "wavenumbers_cm-1": "453 903 1171", "to_the_nearest_spectators_Å": ["H1–F(l) 2.68", "H1–F(l) 2.69", "H1–F(l) 3.02"], "structure_Å": "H1 0.00 0.00 -0.64; Rh(s) 0.85 1.13 -1.76; Rh(s) -0.85 -1.13 -1.76; F(l) -2.43 0.65 0.30; F(l) 2.43 -0.65 0.30; F(l) -1.09 2.78 -0.15"}, "doubts": ["Some of these results are doubtful; see the notes after them."], "notes_on_the_results": {"doubts": ["H*, with the layer, moves an atom of the slab by about 1.84 Å, so it doesn't simply lie on the face as that was cut.", "In rev-vdW-DF2 4 of 5 starts of H* didn't stay as they were. The lowest of those moved an atom of the surface by 2.4 Å, 0.70 eV below the given state, which may be short-lived."]}, "run_times": ["a search for a fragment's layers with the learned potential PET-MAD (84 atoms): 1,673 s on 16 vCPUs (AMD EPYC).", "anneals by molecular dynamics, and relaxations with a learned potential, and not DFT (76 atoms): 103 s on one shared H100.", "relaxations with a learned potential, and not DFT, 2 runs (76 to 77 atoms): 1 to 2 s each on one shared H100.", "rev-vdW-DF2 relaxation of a slab in our DFT code, 10 runs (76 to 77 atoms): 47 to 320 s each on 16 vCPUs (AMD EPYC, Intel Xeon).", "rev-vdW-DF2 single point on a slab in our DFT code, with a search for lower electronic states, 3 runs (76 to 77 atoms): 30 to 245 s each on 16 vCPUs (AMD EPYC, Intel Xeon).", "a search for a fragment's poses with the learned potential PET-MAD (65 atoms): 48 s on 16 vCPUs (Intel Xeon).", "a search for a fragment's poses among spectators with the learned potential PET-MAD (77 atoms): 633 s on 16 vCPUs (Intel Xeon).", "r²SCAN+rVV10 single point on a slab in our DFT code, with a search for lower electronic states, 2 runs (76 to 77 atoms): 135 to 166 s each on 16 vCPUs (Intel Xeon).", "optB88-vdW single point on a slab in our DFT code, with a search for lower electronic states, 2 runs (76 to 77 atoms): 39 to 48 s each on 16 vCPUs (AMD EPYC, Intel Xeon).", "RPBE single point on a slab in our DFT code, with a search for lower electronic states, 2 runs (76 to 77 atoms): 26 to 37 s each on 16 vCPUs (AMD EPYC).", "rev-vdW-DF2 force constants of an adsorbate by finite differences in our DFT code (77 atoms): 46 s on 16 vCPUs (AMD EPYC)."]}